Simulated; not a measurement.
{"formula": "La2Cu2O5", "space_group": "P-1", "property": "refractive index and optical absorption", "method": {"name": "r²SCAN by independent particles, moved to HSE06's gap, without excitons, local fields, phonons or spin–orbit coupling", "program": "dft", "known_error": "We have no test on magnets, and in our tests on 54 other crystals with direct gaps over 1.2 eV, it missed the refractive index measured below the gap by 3% on average."}, "notes": ["The onsets share the error of HSE06's gap. In our tests on nine magnetic oxides of copper, HSE06's gap was always wider than the measured one, by 1.4 eV on average.", "The remaining notes are on the crystal's structure and ground state.", "r²SCAN can choose the wrong magnetic order, or give one to a crystal that really has none."], "caution": "Some of these results are doubtful; see the notes after them.", "values": {"refractive_index_at_long_wavelengths": 2.31, "electronic_permittivity": 5.34, "refractive_index_at_589_nm": 2.5, "refractive_index_at_589_nm_by_polarisation": {"nearly perpendicular to the ac plane": 2.3, "at 7° from a": 2.53, "at 9° from c": 2.65}, "birefringence_at_long_wavelengths": 0.204, "birefringence_at_589_nm": 0.346, "abbe_number": null, "onset_of_direct_absorption_at_1_per_μm_eV": 2.71, "onset_above_band_gap_eV": 0.12, "onset_of_direct_absorption_at_10_per_μm_eV": 2.77, "direct_absorption_at_589_nm_per_μm": 0, "efficiency_of_an_ideal_solar_cell_0.5_μm_thick_by_direct_absorption_percent": 8.2}, "structure": {"cell": {"a": 3.752, "b": 7.188, "c": 13.82, "alpha": 76.07, "beta": 83.03, "gamma": 74.9}, "sites": [["La", "2i", 0.2623, 0.3074, 0.2296], ["La", "2i", 0.3744, 0.2742, 0.9633], ["La", "2i", 0.4551, 0.7529, 0.3045], ["Cu", "2i", 0.0386, 0.6309, 0.5576], ["Cu", "2i", 0.0734, 0.986, 0.8613], ["Cu", "2i", 0.232, 0.9732, 0.5784], ["O", "1a", 0, 0, 0], ["O", "2i", 0.0715, 0.3449, 0.576], ["O", "2i", 0.1155, 0.6569, 0.1758], ["O", "2i", 0.1544, 0.9765, 0.7197], ["O", "2i", 0.2206, 0.6251, 0.9169], ["O", "2i", 0.2362, 0.0805, 0.4299], ["O", "2i", 0.3143, 0.5944, 0.6725], ["O", "2i", 0.4266, 0.0155, 0.1383]], "relaxed_in": "r²SCAN", "starting_structure": "a calculated one from the Alexandria database"}, "ground_state": {"method": "r²SCAN", "program": "dft", "energy_above_hull_meV_per_atom": 32, "magnetic_order": "antiferromagnetic"}, "notes_on_the_results": {"notes": ["Every transition is moved up by 1.93 eV, which makes the least direct gap 2.71 eV, as in HSE06. The band gap in HSE06 is 2.59 eV, and without phonons nothing is absorbed between the two.", "The transition across r²SCAN's least direct gap is weak: its Kane energy 2|p|²/m is 0.05 eV, as a mean over polarisations. That is summed over the 2 transitions within about 0.03 eV of the lowest. No transition at that point up to 3.0 eV higher has a mean Kane energy of 1 eV. But absorption is strong just above that gap, so the transition across the least direct gap doesn't describe the edge.", "The polarisations' onsets lie close together: their spread, from where one reaches 1 per μm to where all do, is 0.07 eV.", "Up to 10 eV, the mean ε₂, smoothed by 0.1 eV, has a peak of 5.4 at 3.8 eV.", "The mean index rises by 0.2652 from 656 to 486 nm, for an Abbe number of 5.7, which doesn't count, since the crystal absorbs at or near those wavelengths.", "Sunlight (AM1.5G) offers 5.1 mA/cm² above the band gap of 2.59 eV, of which a film 500 nm thick on a mirror, with no reflection at its front, absorbs 3.9 by direct transitions. With only the radiative loss of a perfect absorber with that gap, a film's efficiency would be 8.2%. That is as uncertain as the absorption near the edge.", "The shift exceeds the gap that it corrects, so the strength of the absorption near the edge is uncertain. Where that absorption is strong, the index is uncertain too, even at long wavelengths. In a magnet one shift for all transitions is crude, and those within an ion's own shell, which colour many such crystals, are missing. r²SCAN misplaces the f levels of La, so the transitions from or to them are unreliable.", "The remaining notes are on the crystal's structure and ground state.", "Another structure of this formula, a measured one (COD 2005541) in space group Pbam, lies 17 meV per atom below the crystal.", "Without a U, the gap in r²SCAN of a compound with moments on an open d shell can be several times too narrow."]}, "run_times": {"this_property": ["HSE06 single point with band energies (54 atoms, 8 k-points, bands at 7 k-points, spin-polarised): 2.1 min on 32 vCPUs (AMD EPYC).", "r²SCAN single point with independent-particle optics (54 atoms, 64 k-points, 567 bands, k·p interpolation between the k-points, spin-polarised): 9.1 min on 16 vCPUs (AMD EPYC).", "r²SCAN single point with independent-particle optics (54 atoms, 64 k-points, 1 k-point for the optics, 212 empty bands, spin-polarised): 5.8 min on 16 vCPUs (AMD EPYC).", "Together these used 5.1 vCPU-hours."]}}